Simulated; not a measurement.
{"formula": "ZnBeSi2N4", "space_group": "I-4", "property": "point defect", "of": {"defect": "Al on Be's site"}, "method": {"name": "r²SCAN supercell at one k-point, searched from several starting structures in PBEsol, corrected for its size, and set against HSE06's band edges", "program": "VASP 6.6.1, with our DFT code for the band edges and the permittivity, and pydefect 0.10.1 for the correction"}, "notes": ["Charges from +1 to −1 were calculated, in a supercell of 96 atoms whose images lie 9.9 Å apart. There, at one mean-value k-point, away from Γ, VASP relaxed ten defect structures with PBEsol, and then, with r²SCAN, the best at each charge that the defect held. A relaxation stops, often at its first step in the second functional, once it is predicted to gain under 4 meV more in the first or 8 meV in the second, and that gain is counted. One that runs out of steps may have up to 50 meV left. The size correction (after Kumagai and Oba) uses a static permittivity of 8.7 to 9.1 by axis.", "Aligned by the mean electrostatic potential, HSE06's valence-band top lies 0.75 eV below r²SCAN's, and its conduction-band bottom 0.01 eV below r²SCAN's, whose gap is 4.04 eV with the supercell's settings. Unless it is said below, a deep level stays put while those edges move, so its depth changes by that edge's shift.", "The remaining notes are on the crystal's structure and ground state.", "The gap in r²SCAN is typically 20 to 30% too narrow, by our tests."], "caution": "Some of these results are doubtful; see the notes after them.", "structure": {"cell": {"a": 4.24, "c": 8.256}, "sites": [["Zn", "2a", 0, 0, 0], ["Be", "2c", 0, 0.5, 0.25], ["Si", "2b", 0, 0, 0.5], ["Si", "2d", 0, 0.5, 0.75], ["N", "8g", 0.219, 0.2311, 0.6336]], "relaxed_in": "r²SCAN", "starting_structure": "a calculated one from the Open Quantum Materials Database"}, "values": {"host_band_gap_eV": 4.79, "stable_charges": [1, 0], "transition_levels": [{"charges": "+1/0", "above_valence_band_eV": 4.71, "below_conduction_band_eV": 0.07, "kind": "shallow donor"}], "formation_energy_with_fermi_level_at_valence_band_top_eV": {"+1": -2.81, "0": 1.9}, "formation_energy_with_fermi_level_in_mid_gap_eV": -0.41, "growth_for_these_energies": {"favours_the_defect": "most", "chemical_potentials_from_elements_at_0_K_eV": {"Al": -1.95, "Be": -1.73}, "in_equilibrium_with": ["the phases into which the crystal would decompose, in its place", "elemental Zn", "solid BeSiN₂ from the Materials Project", "solid ZnSiN₂ from the Materials Project", "solid AlN from the Materials Project", "solid Si₃N₄ from the Materials Project"]}}, "ground_state": {"method": "r²SCAN", "program": "our DFT code", "energy_above_hull_meV_per_atom": 51, "magnetic_order": "none"}, "notes_on_the_results": {"notes": ["The level (+1/0) is shallow: no deeper state of its electron was found by a search that began in PBEsol, and a hydrogen-like model with a calculated band mass of 0.44 free-electron masses binds it by roughly 0.075 eV.", "At a charge of +1, it has 4 N at 1.88 Å, where Be had 4 N at 1.82 Å.", "These energies put the crystal 51 meV per atom above its competing phases of other formulas, so it is taken as level with them, which narrows the chemical potentials' range or fixes them.", "With the Fermi level at the valence-band top, the formation energy is 7.45 eV at a charge of −1. By these runs that charge is never stable, and in a larger cell the defect may not keep it.", "N₂ is taken as no richer than at 1000 K and 1 bar, and all else is at 0 K. With the Fermi level less than 2.81 eV above the valence-band top its energy is below zero, so it would form until it had pushed the Fermi level back. No growth is in equilibrium with so unstable a crystal. Its own atoms' chemical potentials are on average 0.05 eV higher than those that are used, and one element's may be many times that, which would shift the formation energies, but not the levels.", "Only the nearest neighbours are listed, so longer bonds may be left out. HSE06 often makes so wide a gap too narrow, by a few tenths of an eV or, in the widest, by over 2 eV, so levels may lie further from one edge or both than is given, and one just inside the true gap may be missed. The edges' error also passes into the formation energies of charged states, and of those with a shallow or localised carrier."], "on_the_method": {"known_error": "Twenty donors' levels were 0.15 eV from measured ones on average, but the seven deeper than 0.1 eV were 0.4 off and the worst 1.4; formation energies were 0.5 eV off for Schottky and Frenkel pairs, nearly all in halides, and a like calculation of neutral oxygen vacancies was 0.8 eV off."}}, "run_times": {"this_property": ["Our DFT code, r²SCAN single point (8 atoms, 128 k-points): 6 s on 4 vCPUs (Intel Xeon Platinum 8259CL).", "Our DFT code, HSE06 single point with band energies (8 atoms, 75 k-points, bands at 3 k-points): 19 s on 16 vCPUs (AMD EPYC).", "Our DFT code, r²SCAN single point with band energies (8 atoms, 245 k-points, bands at 4 k-points): 7 s on 4 vCPUs (AMD EPYC).", "Our DFT code, r²SCAN DFPT Γ-point phonons, permittivity and Born charges with their ground state (8 atoms, 128 k-points, further k-points of its own for the field's response): 12 s on 16 vCPUs (AMD EPYC).", "pydefect, finite-size charge corrections, 9 runs: 2 to 3 s each on 4 vCPUs, summing to 23 s.", "Its runs, timed or not, include those on the perfect crystal, and any on an element, but not those behind its hull of competing phases."]}}